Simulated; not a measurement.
{"title": "Cl₂ splitting its Cl–Cl bond, from starts over GaCl and As, on bare In₀.₅Ga₀.₅As(110) (after 1 Cl₂)", "sort": "a cation's further halogenation", "process": "chemical etching, by neutral molecules or atoms in a vacuum, with no ions, light or solvent", "equation": "*GaCl + Cl₂(g) → *GaCl–Cl + Cl (on 1 As), where Cl63 is shared with Ga56", "notation": "A star marks an atom that is bound to the rest of the solid, a dot a dangling bond, and (g) one molecule or atom in the gas. A cation is written with every halogen that touches it, shared ones included, and without its other anions, so that isn't its valence.", "surface": "bare In₀.₅Ga₀.₅As(110). The surface had already been through *Ga + *As + Cl₂(g) → *Ga–Cl + *As–Cl. Each earlier step gave the lowest such product that a search found, whatever its barrier.", "molecules": ["Cl₂, chlorine"], "series": [{"series": "A molecule parts over two of the surface's atoms (the etchant: Cl₂; the proton's relay: none; the earlier steps: 1 × Cl₂ on one cation; the atoms to which its halves are drawn: a cation and As)", "what_changes": "the surface and its site", "here": "bare In₀.₅Ga₀.₅As(110); Ga and As"}, {"series": "A molecule parts over two of the surface's atoms (the etchant: Cl₂; the proton's relay: none; the surface: bare In₀.₅Ga₀.₅As(110); the atoms to which its halves are drawn: Ga and As; the earlier steps' gas: Cl₂)", "what_changes": "the number of earlier steps on that atom", "here": "1"}, {"series": "A molecule parts over two of the surface's atoms (the etchant: X₂; the proton's relay: none; the surface: bare In₀.₅Ga₀.₅As(110); the earlier steps: 1 × X₂ on one Ga; the atoms to which its halves are drawn: Ga and As)", "what_changes": "the halogen X", "here": "Cl"}], "method": {"slab": "The slab was cut from the bulk crystal, with 5 atomic layers and a bare, relaxed back. The lowest 2 are held. For this record DFT relaxed all but the 24 held atoms of the slab's 62 (Ga₁₅In₁₅As₃₀Cl₂), in a periodic cell of 10.16 by 14.35 Å at 90° (1.46 nm²) that is 27.5 Å high. The cell's sides and the held atoms' places were set beforehand, with our DFT code, another plane-wave PAW code.", "dft": "Plane-wave PAW DFT in VASP 6.6.1, with a cutoff of 500 eV, a 2×2 mesh of k-points shifted from Γ by 0.5 and 0.5 of a step, Gaussian smearing of 0.01 eV and a dipole correction. Each gas is one molecule in a box, at the same cutoff. The PAW datasets are VASP's As_GW, As_d, Cl_h, Ga_d and In_d, whose projectors are applied in real space on slabs. Of an element's two, the one with the d shell as valence is for its atoms in the bonds that the search named, those that leave, those bound to N, O or F before the step, and a gas's. Structures were converged on r²SCAN+rVV10's own forces, to 0.045 eV/Å unless a doubt says otherwise, by our optimiser, in which a learned potential only chooses the next point. Each energy is then a single point from a fresh start, with its total moment held at a whole number. Where a closed shell on a slab had orbitals that polarise easily, or a narrow gap, a start with opposed moments was tried too, and a triplet if that won, if the gap was narrow or, in r²SCAN+rVV10, if one atom had filled and empty levels close together. A molecule with a small gap was tried at other total moments. Other methods began from r²SCAN+rVV10's moments, and on a slab kept an open shell's total. The lowest state is given, and that search can miss a lower one. The values in HSE06-D3(BJ), rev-vdW-DF2 and RPBE are such single points on r²SCAN+rVV10's structures, and not those methods' own minima or saddles. RPBE has no dispersion term, so can put a state that dispersion binds, as it does a large adsorbed molecule, far too high. Short launches in RPBE start each run, seed its spins, and print the charges of r²SCAN+rVV10's orbitals, which they then hold still. Their energies and forces, of which VASP can warn, aren't used. HSE06's exact exchange is on VASP's coarser grid (PRECFOCK = Fast), which by an estimate puts about 1% of such cases off by 0.02 to 0.05 eV, or over 10% of a small value.", "search": "Paths were searched with the potential PET-MAD (PET-MAD-S 1.6, learned from r²SCAN without spin), with D3(BJ) added. From 4 choices of reacting atoms it relaxed 112 poses with the bonds half made, tried to climb from 16 of them to saddles, and drove the bonds from 10 other starts, and found 8 paths, repeats included. The choices were of these sorts: over two bonded atoms; over two atoms that aren't bonded. 3 of the lowest paths were then tried in DFT. The record gives one that runs downhill from the gas if there is one, and otherwise the lowest, preferring those without side reactions. Each saddle has a negative curvature in DFT, and was followed down on both sides. A lower path, or another reaction altogether, may exist. Any barrier between the gas and the path's start wasn't searched for in DFT. Beside those counts, a second search from 40 new starts, with another learned potential, offered DFT two further paths.", "zero_point_terms": "They are harmonic, from the vibrations of 9 atoms at and around the reacting bonds, with all the others held. DFT's are from central differences of 0.03 Å, which soften the turning of an X–H, so that a free H₂'s or HF's reads up to about 200i cm⁻¹. "}, "known_errors": ["This sort of step hasn't been checked against measurements. Where 17 saddles from the same search were set against experiments, mostly for small molecules on silicon and metals, r²SCAN+rVV10's energy from the gas was off by 0.38 eV on average (70% of their mean size), and too low in 16. These checks, and any counts of repeated searches, are from calculations in our DFT code, another code. The quickest 26 of 28 steps that were searched afresh in both codes had the same sort of outcome, though in one a search found only a part of the path. Their r²SCAN+rVV10 barriers and other energies differed by a mean 0.018 eV (under 2%), and by at most 0.05 eV but for two reaction energies (0.13 and 0.28 eV), whose searches probably found different products. The other 2 weren't compared.", "In a random 44 steps with a whole barrier, a harder search from another seed moved that by a mean 0.04 eV (3%), and lowered no highest saddle by over 0.05 eV, but in two it found only a barrier 0.3 or 0.5 eV (5 or 48%) higher. Of eight with a partial or stray path, it lowered one by 1.05 eV (75% of those barriers' mean). Of 11 with no barrier, it gave a saddle in one. ", "Energies are electronic ones, extrapolated to no smearing, with no zero-point, thermal or entropy terms and no spin–orbit coupling. They hold for this slab and coverage, and the slab's size wasn't varied for this case.", "A surface that earlier steps prepared may not be in its lowest form. "], "doubts": ["In this step both of the molecule's halves form new bonds. A step in which one atom is taken and the rest escapes as a radical wasn't searched, and may be easier.", "The alloy is modelled as ordered, with alternate cube planes of In and Ga, so that the two alternate along the face's chains.", "Some of these results are doubtful; see the notes after them."], "reacting_bonds": {"mechanism_searched": "The molecule's Cl goes to Ga. Its other Cl is drawn towards As, but may end elsewhere.", "site_and_mechanism": "over two bonded atoms", "bonds_to_form": ["Ga55–Cl63"], "bonds_to_break": ["Cl63–Cl64"], "pairs_that_the_search_drew_together": ["As58–Cl64"], "bonds_free_to_break_or_stay": ["Ga55–As58"]}, "outcome": "One saddle was found on the path. On its path the gas has already split at other atoms by the path's start, at -2.85 eV in r²SCAN+rVV10, and the way on to the named cation is uphill.", "values": [{"quantity": "barrier, for a later part of the step", "definition": "The energy of the saddle less that of the path's start.", "eV": {"r²SCAN+rVV10": 0.63, "HSE06-D3(BJ)": 0.78, "rev-vdW-DF2": 0.44, "RPBE": 0.56}, "agreement": "The slab's 3 methods with dispersion span 0.34 eV, or 54% of r²SCAN+rVV10's value.", "zero_point_term_to_add_eV": {"r²SCAN+rVV10": -0.02}}, {"quantity": "saddle's energy from the gas, for a later part of the step", "definition": "The energy of the saddle less that of the reactants apart. It's negative where the saddle lies below the gas's level.", "eV": {"r²SCAN+rVV10": -2.22, "HSE06-D3(BJ)": -2.09, "rev-vdW-DF2": -2.14, "RPBE": -1.42}, "agreement": "The slab's 3 methods with dispersion agree on the sign, and span 0.13 eV, or 6% of r²SCAN+rVV10's value. RPBE, without dispersion, has the same sign as r²SCAN+rVV10.", "zero_point_term_to_add_eV": {"r²SCAN+rVV10": 0.01}}, {"quantity": "reverse barrier, for a part of the step", "definition": "The energy of the saddle less that of the path's end.", "eV": {"r²SCAN+rVV10": 0.34, "HSE06-D3(BJ)": 0.28, "rev-vdW-DF2": 0.31, "RPBE": 0.32}, "agreement": "The slab's 3 methods with dispersion span 0.06 eV, or 18% of r²SCAN+rVV10's value.", "zero_point_term_to_add_eV": {"r²SCAN+rVV10": -0.01}}, {"quantity": "adsorption energy", "definition": "The energy of the adsorbed complex less that of the reactants apart. It's negative where the gas binds, before it reacts. Only places near the reacting sites were searched.", "eV": {"r²SCAN+rVV10": -0.65, "HSE06-D3(BJ)": -0.45, "rev-vdW-DF2": -0.69, "RPBE": -0.04}, "agreement": "The slab's 3 methods with dispersion agree on the sign, and span 0.24 eV, or 37% of r²SCAN+rVV10's value. RPBE, without dispersion, has the same sign as r²SCAN+rVV10.", "zero_point_term_to_add_eV": {"r²SCAN+rVV10": 0.01}}, {"quantity": "reaction energy", "definition": "The energy of the path's end less that of the reactants apart. It's negative where the step releases energy. The product is the minimum in which this path ends, and may not be the lowest.", "eV": {"r²SCAN+rVV10": -2.57, "HSE06-D3(BJ)": -2.37, "rev-vdW-DF2": -2.45, "RPBE": -1.73}, "agreement": "The slab's 3 methods with dispersion agree on the sign, and span 0.20 eV, or 8% of r²SCAN+rVV10's value. RPBE, without dispersion, has the same sign as r²SCAN+rVV10.", "zero_point_term_to_add_eV": {"r²SCAN+rVV10": 0.02}}], "notes": ["A separate search over sites and conformers found no product of this equation alone that lies more than 0.05 eV below this path's.", "In the potential, 1 of the 8 paths that were found reached the product with no saddle.", "No rate is given, since the barrier or the vibrations that were calculated don't support one."], "states": {"about": "All of these are r²SCAN+rVV10's, unless a key names another method. An atom's number is its place in the cell, and a bonded neighbour is any atom within about 1.3 times the sum of the covalent radii, which at a saddle can be a mere contact. Energies count from the surface before the step, with any arriving gas far away. An imaginary wavenumber is from DFT's curvature along a direction that the optimiser's model gave, so its size is roughly a lower limit. A slab's gap and edges are those of the whole thin slab at its k-points, surface states and underside included, so they aren't the material's own. Those points omit Γ, so they can overstate even the slab's gap, and serve only to compare states. Where a molecule has no bound empty level, its LUMO is a state of its box. The dipole is the whole cell's, and is positive where its positive end is on top. Bader's charges are from VASP's smooth valence density, in basins that critic2 found, and in tests lay up to 0.23 e from those of our DFT code (about 6% of Si's, and 10% of H's). ", "in_order": [{"state": "the surface before the step", "is": "a minimum", "lengths_Å": {"Ga55–As58": 2.43}, "bonded_neighbours_Å": {"Ga55": "Cl61 2.19, As58 2.43, As46 2.48, As49 2.59", "As58": "Ga55 2.43, In53 2.60, In42 2.63"}, "bader_charges_e": {"Ga55": 0.93, "As58": -0.59}, "gap_eV": {"r²SCAN+rVV10": 1.65, "HSE06-D3(BJ)": 2.01}, "band_edges_from_the_vacuum_eV": {"r²SCAN+rVV10": {"highest_filled": -5.77, "lowest_empty": -4.13}, "HSE06-D3(BJ)": {"highest_filled": -5.95, "lowest_empty": -3.94}}, "dipole_e_Å": -0.32}, {"state": "the arriving gas", "is": "a molecule of Cl₂", "lengths_Å": {"Cl63–Cl64": 1.99}, "bonded_neighbours_Å": {"Cl63": "Cl64 1.99", "Cl64": "Cl63 1.99"}, "bader_charges_e": {"Cl63": 0.0, "Cl64": 0.0}, "homo_lumo_gap_eV": {"r²SCAN+rVV10": 3.5, "HSE06-D3(BJ)": 4.8}}, {"state": "the adsorbed complex", "is": "a minimum off the path, the lowest that was found with the gas whole, which may lie at another site", "energy_eV": -0.65, "lengths_Å": {"Cl63–Cl64": 2.27, "Cl63–In53": 2.58, "Cl63–As58": 2.74}, "bonded_neighbours_Å": {"In53": "Cl63 2.58, As50 2.58, As38 2.60, As58 2.75", "As58": "Ga55 2.45, In42 2.69, In53 2.75, Cl63 2.74", "Cl63": "Cl64 2.27, In53 2.58, As58 2.74", "Cl64": "Cl63 2.27"}, "bader_charges_e": {"In53": 0.86, "As58": -0.45, "Cl63": -0.22, "Cl64": -0.25, "sum over the atoms from the gas": -0.47}, "gap_eV": {"r²SCAN+rVV10": 1.25, "HSE06-D3(BJ)": 1.66}, "dipole_e_Å": -0.67, "other_bonds_since_the_reactants": "In53–Cl63 and As58–Cl63 formed"}, {"state": "the path's start", "is": "a minimum", "energy_eV": -2.85, "lengths_Å": {"Ga55–Cl63": 5.54, "Cl63–Cl64": 3.51, "As58–Cl64": 2.18, "Ga55–As58": 2.49}, "bonded_neighbours_Å": {"Ga55": "Cl61 2.16, As46 2.46, As58 2.49, As49 2.50", "As58": "Cl64 2.18, Ga55 2.49, In53 2.67, In42 2.67", "Cl63": "Ga56 2.19", "Cl64": "As58 2.18"}, "bader_charges_e": {"Ga55": 0.98, "As58": -0.11, "Cl63": -0.61, "Cl64": -0.45, "sum over the atoms from the gas": -1.06}, "gap_eV": {"r²SCAN+rVV10": 1.63, "HSE06-D3(BJ)": 1.99}, "dipole_e_Å": -0.63, "other_bonds_since_the_reactants": "Ga56–Cl63 formed"}, {"state": "the saddle", "is": "a saddle", "energy_eV": -2.22, "lengths_Å": {"Ga55–Cl63": 3.16, "Cl63–Cl64": 3.4, "As58–Cl64": 2.21, "Ga55–As58": 2.46}, "angles_deg": {"Cl64–Cl63–Ga55": 68, "As58–Ga55–Cl63": 88}, "bonded_neighbours_Å": {"Ga55": "Cl61 2.14, As58 2.46, As49 2.48", "As58": "Cl64 2.21, Ga55 2.46, In42 2.68, In53 2.79", "Cl63": "Ga56 2.28", "Cl64": "As58 2.21"}, "bader_charges_e": {"Ga55": 1.01, "As58": -0.06, "Cl63": -0.63, "Cl64": -0.47, "sum over the atoms from the gas": -1.11}, "gap_eV": {"r²SCAN+rVV10": 1.32, "HSE06-D3(BJ)": 1.71}, "dipole_e_Å": -0.43, "other_bonds_since_the_reactants": "In53–Cl62 and Ga56–Cl63 formed, and As46–Ga55 parted"}, {"state": "the path's end", "is": "a minimum", "energy_eV": -2.57, "lengths_Å": {"Ga55–Cl63": 2.31, "Cl63–Cl64": 3.46, "As58–Cl64": 2.24, "Ga55–As58": 2.5}, "bonded_neighbours_Å": {"Ga55": "Cl61 2.15, Cl63 2.31, As58 2.50, As49 2.52", "As58": "Cl64 2.24, Ga55 2.50, In42 2.68, In53 2.84", "Cl63": "Ga55 2.31, Ga56 2.51", "Cl64": "As58 2.24"}, "bader_charges_e": {"Ga55": 1.16, "As58": -0.1, "Cl63": -0.59, "Cl64": -0.5, "sum over the atoms from the gas": -1.09}, "gap_eV": {"r²SCAN+rVV10": 1.39, "HSE06-D3(BJ)": 1.79}, "dipole_e_Å": -0.38, "other_bonds_since_the_reactants": "In53–Cl62 and Ga56–Cl63 formed, and As46–Ga55 parted"}]}, "structures": {"about": "Positions in Å of the reacting groups and the atoms that hold them, with the vacuum along +z. The minima and saddles are r²SCAN+rVV10's. The slab is periodic in its plane, so two bonded atoms may be printed a cell apart.", "the path's start": "In42 6.90 5.89 12.57; As46 6.08 1.01 12.65; As49 9.40 2.21 14.35; In53 3.28 5.12 14.34; Ga55 6.91 2.19 14.64; Ga56 10.42 7.34 14.72; As58 5.85 4.44 14.56; Cl61 6.46 1.28 16.55; Cl63 9.95 6.37 16.63; Cl64 6.56 5.55 16.30", "the saddle": "In42 6.82 5.91 12.48; As46 6.27 1.23 12.98; As49 9.71 2.38 14.43; In53 3.02 4.94 14.36; Ga55 7.56 3.18 15.37; Ga56 10.20 7.11 14.52; As58 5.79 4.73 14.65; Cl61 7.28 2.36 17.32; Cl63 9.30 5.72 16.09; Cl64 5.97 6.40 16.08", "the path's end": "In42 6.81 5.89 12.50; As46 6.25 1.20 12.95; As49 9.71 2.49 14.57; In53 3.14 4.95 14.37; Ga55 8.05 3.93 15.81; Ga56 10.28 7.19 14.38; As58 5.95 4.81 14.79; Cl61 7.72 3.03 17.74; Cl63 9.33 5.80 16.24; Cl64 6.00 6.72 15.97"}, "notes_on_the_results": {"doubts": ["At the path's start Cl63–Cl64 parted already. No saddle was located for that, and one may lie higher.", "One of the potential's lowest adsorbed complexes reacted as DFT relaxed it, by this step or another, so there may be a way with no barrier."]}, "run_times": ["search for the lowest product with the learned potential PET-MAD and D3(BJ), 2 runs (62 to 64 atoms): 96 to 158 s each on 16 vCPUs (Intel Xeon).", "r²SCAN+rVV10 relaxation in VASP, with the learned potential PET-MAD choosing the steps, 9 runs (60 to 64 atoms): 403 to 3,415 s each on 32 vCPUs (AMD EPYC, Intel Xeon).", "r²SCAN+rVV10 single point in VASP, after a rough start in RPBE, 12 runs (60 to 64 atoms): 1,390 to 4,931 s each on 32 vCPUs (AMD EPYC, Intel Xeon).", "r²SCAN+rVV10 relaxation of a molecule in VASP, with the learned potential PET-MAD choosing the steps (2 atoms): 92 s on 8 vCPUs (AMD EPYC).", "r²SCAN+rVV10 single point of a molecule in VASP, after a rough start in RPBE (2 atoms): 130 s on 8 vCPUs (AMD EPYC).", "relaxations with the learned potential PET-MAD and D3(BJ) (62 atoms): 80 s on 8 vCPUs (AMD EPYC).", "search for the step's paths with the learned potential PET-MAD and D3(BJ) (64 atoms): 967 s on 16 vCPUs (AMD EPYC).", "starts for a second search with the learned potential PET-MAD and D3(BJ) (64 atoms): 252 s on 8 vCPUs (AMD EPYC).", "searches for saddles and their ends with a learned potential, and not DFT (64 atoms): 126 s on one shared H100.", "single points on a second search's paths with the learned potential PET-MAD and D3(BJ) (64 atoms): 47 s on 4 vCPUs (AMD EPYC).", "r²SCAN+rVV10 search for saddles and their ends in VASP, with the learned potential PET-MAD choosing the steps, 3 runs (64 atoms): 14,404 to 16,604 s each on 32 vCPUs (AMD EPYC, Intel Xeon).", "rev-vdW-DF2 single point of a molecule in VASP, after a rough start in RPBE (2 atoms): 137 s on 8 vCPUs (AMD EPYC).", "RPBE single point of a molecule in VASP, after a rough start in RPBE (2 atoms): 50 s on 8 vCPUs (AMD EPYC).", "HSE06-D3(BJ) single point of a molecule in VASP, after a rough start in RPBE (2 atoms): 31 s on 8 vCPUs (AMD EPYC).", "rev-vdW-DF2 single point in VASP, after a rough start in RPBE, 5 runs (62 to 64 atoms): 1,071 to 1,462 s each on 32 vCPUs (AMD EPYC, Intel Xeon).", "RPBE single point in VASP, after a rough start in RPBE, 5 runs (62 to 64 atoms): 676 to 902 s each on 32 vCPUs (AMD EPYC, Intel Xeon).", "HSE06-D3(BJ) single point in VASP, after a rough start in RPBE, 5 runs (62 to 64 atoms): 7,672 to 19,624 s each on 32 vCPUs (AMD EPYC, Intel Xeon).", "r²SCAN+rVV10 force constants by finite differences in VASP, 5 runs (62 to 64 atoms): 10,498 to 21,966 s each on 32 vCPUs (AMD EPYC, Intel Xeon).", "r²SCAN+rVV10 force constants by finite differences in VASP (2 atoms): 271 s on 8 vCPUs (AMD EPYC)."]}